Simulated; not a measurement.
{"formula": "Ti2CrPt2CuAl2", "space_group": "P-4m2", "property": "magnetic moments under pressure", "method": {"name": "r²SCAN, from cells of slightly less and more volume with the shape and atoms relaxed, at 0 K", "program": "dft", "known_error": "In our tests of r²SCAN on three strongly magnetic metals, the net moment's fall with pressure was within 12% of the measured one in two of them, but three times too small in YFe₂, and in 29 crystals whose d ln m/d ln V was 1 or more, another meta-GGA found no magnetic order in half, and typically differed by a factor of two in the rest."}, "notes": ["The values leave out spin–orbit coupling.", "The remaining notes are on the crystal's structure and ground state.", "r²SCAN puts the magnetic metals Cr, Fe and Co too low in energy beside many of their compounds, so one that has been made can seem unstable, most of all where that element is among its competing phases."], "caution": "The crystal's structure or ground state is in some doubt; see the notes after the results.", "values": {"log_moment_slope_with_log_volume": 11.3, "hydrostatic_bulk_modulus_GPa": 185}, "structure": {"cell": {"a": 4.284, "c": 6.147}, "sites": [["Ti", "2g", 0, 0.5, 0.2437], ["Cr", "1a", 0, 0, 0], ["Pt", "1b", 0.5, 0.5, 0], ["Pt", "1d", 0, 0, 0.5], ["Cu", "1c", 0.5, 0.5, 0.5], ["Al", "2g", 0, 0.5, 0.75]], "relaxed_in": "r²SCAN", "starting_structure": "a calculated one from the Open Quantum Materials Database"}, "ground_state": {"method": "r²SCAN", "program": "dft", "energy_above_hull_meV_per_atom": 52, "magnetic_order": "antiferromagnetic"}, "notes_on_the_results": {"notes": ["With 2% less and more volume (steps of 0.02 in ln V), and the shape and atoms relaxed, in the same magnetic order, the pressure changes by +3.89 and −3.52 GPa, which is a bulk modulus of 185 GPa. Each 1% of volume changes a by 0.31% and c by 0.37%.", "The integral of the spin density's size, which is 0.10 μB per atom, changes by −19.80% when squeezed and by +25.38% when stretched, so d ln m/d ln V is 11.30.", "The remaining notes are on the crystal's structure and ground state.", "Only some starts reach its moments, and DFT often gives such a metal moments that the real one lacks, so this one's may not be real."]}, "run_times": {"this_property": ["r²SCAN relaxation in a fixed cell, 5 runs (16 atoms, 384 k-points, spin-polarised): from 34 s (1 step) to 66 s (3 steps) on 16 vCPUs (AMD EPYC), summing to 4.5 min."]}}